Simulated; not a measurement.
{"formula": "KInS2", "space_group": "C2/c", "property": "relaxed structure and ground state", "method": {"name": "optB88-vdW", "program": "VASP 6.6.1", "in_general": "The crystal is relaxed with density functional theory in VASP, a plane-wave PAW code, using optB88-vdW, a nonlocal van der Waals functional, with spin. DFT starts from a learned potential's guess (PET-MAD or PET-OMat) where that lies near the starting structure, and from the starting structure too where the guess goes far. A few collinear magnetic orders are tried wherever a moment survives, and the relaxation keeps the starting symmetry unless such an order lowers it. All this is at 0 K, for perfectly ordered crystals, without zero-point energy, spin–orbit coupling or a Hubbard U. VASP gives the energies, forces and stresses, and our own optimiser moves the atoms and the cell, with the stress corrected for the finite cutoff."}, "structure": {"cell": {"a": 11.068, "b": 11.066, "c": 15.041, "beta": 100.81}, "sites": [["K", "8f", 0.0347, 0.1891, 0.3822], ["K", "8f", 0.2164, 0.4399, 0.1206], ["In", "8f", 0.0998, 0.1874, 0.6534], ["In", "8f", 0.1487, 0.4358, 0.847], ["S", "4e", 0, 0.4273, 0.25], ["S", "4e", 0, 0.9496, 0.25], ["S", "8f", 0.0493, 0.313, 0.9507], ["S", "8f", 0.2005, 0.0628, 0.5506], ["S", "8f", 0.2386, 0.1889, 0.249]], "relaxed_in": "optB88-vdW", "starting_structure": "a measured one from the Crystallography Open Database", "before_relaxation": {"space_group": "C2/c", "cell": {"a": 11.003, "b": 10.995, "c": 15.021, "beta": 100.6}, "sites": [["K", "8f", 0.0342, 0.1874, 0.384], ["K", "8f", 0.2168, 0.4382, 0.1165], ["In", "8f", 0.1004, 0.1885, 0.6552], ["In", "8f", 0.1478, 0.4361, 0.8448], ["S", "4e", 0, 0.4284, 0.25], ["S", "4e", 0, 0.9487, 0.25], ["S", "8f", 0.0485, 0.3129, 0.9464], ["S", "8f", 0.2017, 0.0643, 0.5557], ["S", "8f", 0.2403, 0.1879, 0.2494]]}}, "values": {"volume_Å3_per_atom": 28.27, "density_g_per_cm3": 3.2, "formation_energy_eV_per_atom": -1.05, "band_gap_eV": 2.0, "least_direct_gap_eV": 2.0, "magnetic_order": "none"}, "measured": ["Measured at an unlisted temperature: a = 11.003 Å, b = 10.995 Å, c = 15.021 Å and β = 100.60° (Eisenmann and Hofmann, Zeitschrift für Kristallographie 195, 318, 1991; COD 8104474). The relaxed volume is 1.3% larger. In the measured cell, the relaxed fractional coordinates put every atom within 0.08 Å of its measured place."], "notes_on_the_results": {"notes": ["Relaxed KInS₂: space group C2/c, 32 atoms in the primitive cell, 28.27 Å³ per atom, 3.20 g/cm³", "Neighbours: K1 has 6 S at 3.15 to 3.29 Å [distorted KS₆ trigonal prism]. K2 has 6 S at 3.19 to 3.37 Å [distorted KS₆ trigonal prism; 2 more S at 4.01 to 4.09 Å]. In1 and In2 have 4 S at 2.48 to 2.50 Å [InS₄ tetrahedron, angles 104 to 113°]. S1, S2 and S5 have 2 In at 2.49 to 2.50 Å (105° apart) and 4 K at 3.28 to 3.37 Å. S3 and S4 have 2 In at 2.48 to 2.49 Å (103 to 105° apart) and 2 K at 3.15 to 3.20 Å. The shortest K–In distance is 3.87 Å, In–In 3.89 Å and K–K 3.90 Å.", "Formation energy: −1.050 eV per atom, from bcc K (space group Im-3m), tetragonal In (space group I4/mmm) and orthorhombic S₈ (space group Fddd).", "Magnetism: no moments survive from a start with parallel spins.", "Band gap (optB88-vdW): 2.00 eV, direct, at Γ. The valence bands are as high at a point near k = (0.12, 0.13, −0.04), to within 0.01 eV. Here k is in the reciprocal axes of the conventional cell."]}, "run_times": {"this_calculation": ["The learned potential PET-MAD, first guess at the structure, which DFT may not use (32 atoms): 13 s on 4 vCPUs (AMD EPYC).", "VASP, optB88-vdW single point, 2 runs (32 atoms): 2.9 min (9 k-points, spin-polarised, light settings) and 9.1 min (24 k-points) on 32 vCPUs (AMD EPYC).", "The learned potential PET-OMat, finite-difference Hessian to precondition DFT's relaxation (32 atoms): 10 s on 4 vCPUs (Intel Xeon).", "VASP, optB88-vdW relaxation (32 atoms, 9 k-points, 6 steps): 19 min on 32 vCPUs (AMD EPYC).", "VASP, optB88-vdW single point with band energies (32 atoms, 12 k-points, bands at 78 k-points): 35 min on 32 vCPUs (AMD EPYC).", "Together these used 35 vCPU-hours."]}}